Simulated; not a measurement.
{"film": "amorphous In–Ga–Zn oxide (In:Ga:Zn = 1:3:2)", "defect": "one added H", "series": "Added H atoms in amorphous In–Ga–Zn oxide (In:Ga:Zn = 1:3:2), from site to site", "method": "Plane-wave PAW DFT in our DFT code, at the one k-point (¼, ¼, ¼) and at the film's own fixed lattice. r²SCAN found the structures, with the middle of a smooth cutoff at 330 eV in the searches and then at 540 eV. HSE06, DD-PBE0 and HISS are single points at those structures, at 510 eV. DD-PBE0 has 1/ε∞ = 0.294 of exact exchange, by the film's calculated ε∞, and HISS is a double range-separated hybrid. An even number of electrons was relaxed without spin, and then tested for a lower magnetic state in r²SCAN, but in the hybrids only at saddles with a narrow gap. \"HSE06, relaxed\" is no single point, but has each structure converged again in HSE06. At each charge DFT relaxed starting structures about the site, and for a full shell that stayed there a learned potential proposed more. The lowest form at the site was taken, which needn't be the lowest in the cell. Where hops were searched, it then settled, step by step, into any lower minimum that it reaches with its electrons kept, either over less than 0.2 eV or, if that minimum is no hop away, by a way no higher than its lowest hop. Values are for the settled form unless they say otherwise. H was searched throughout one sphere, of radius 3.5 Å about an O, so its forms lie at different places. At +1 it's a hydroxyl. At −1 it was searched as H⁻ on metal, and separately as a hydroxyl beside two electrons that metals trap within 4.2 Å of the H, and a level takes the lower of those in each method unless it says otherwise. That second search mostly began by drawing two metals together as the O between them made way. It had no learned potential, hops or settling, so how fast its form arises is unknown, and charge 0 wasn't started from it. A hop moves an O or H by over 1.5 Å to another site, or changes what an H is bonded to. It keeps any trapped electrons at every minimum and saddle on its way, and in r²SCAN has a barrier back of at least 0.15 eV. Its barrier is r²SCAN's highest saddle over the start, with no zero-point energy or correction for images. Where it has several, those within 0.1 eV of that one were tested too, and some lower ones, as where its prefactor is large. Its rate adds the waiting time over any of them that lengthens the wait by a quarter or more in some method. An untested one may still be the slowest. A rate is along that one way, and counts no time in any minimum but the start. A hop's end may fall further. A single hop may be undone, so these aren't the activation energies of diffusion. Climbing-image nudged elastic bands (NEBs) ran towards the likeliest neighbouring minima. A saddle was sought at each hump, and any that converged was relaxed down both sides, until saddles, or NEBs with no hump, joined the two ends, or a few rounds had run. The lowest hops found are given, with each sort of end in turn. Rates are from harmonic transition-state theory with quantum modes and no thermal expansion, times Skodje and Truhlar's tunnelling factor for a parabolic barrier. A prefactor is one saddle's rate divided by exp(−barrier/kT), so it includes the zero-point energy, which the barrier leaves out. Every method's rate has r²SCAN's prefactor, in which any other mode within 15 cm⁻¹ of zero counts as 15. The modes are the whole cell's, at the lower cutoff. Structures and charges are r²SCAN's. In, Ga and Zn count as bonded to O within 2.65, 2.35 and 2.5 Å, and to H within 2.45, 2.2 and 2.25. A bond to O is broken or made if it passes that by 0.15 Å on both sides. Coordinates are in Å from the O, the vacant site, the H or the middle of two H.", "film's_making": "The film is modelled by 8 cubic, periodic and stoichiometric cells of 168 atoms, with no surface and no hydrogen of their own. A learned potential cooled each from a melt, at 10 K/ps from 1,900 to 700 K, at no pressure. r²SCAN relaxed the cells to zero pressure, though a cube keeps a shear stress of about 1 GPa, and aged them: it put a vacancy (neutral, and +2) or a proton at each O, or a hydride beside each metal atom, relaxed, undid that and relaxed again, and kept any form that was over 0.04 eV lower with no O–O or metal–metal bond. A wider search can still find lower ones. A sputtered or ALD film isn't made so, and its structure may differ.", "known_errors": "At 34 sites r²SCAN's search was repeated with twice the effort and another seed. Of their 50 lowest barriers, 37 stayed within 0.05 eV. The rest moved by a median of 24%, and three several-fold, mostly as the defect began in another form. At the full cutoff and with opposite finite differences, 12 hops' r²SCAN prefactors moved by 0.08 of a decade (root mean square; 20%), but the harmonic approximation itself wasn't tested. Converged again in cells eight times as large, in r²SCAN at the lower cutoff, 61 barriers moved by 0.10 eV (root mean square; 12% of their mean), and most where the defect rearranges the film widely. Nine more had saddles whose filled level lay over r²SCAN's conduction edge or within 0.3 eV of it, and at least four of those ionised. Even with their electrons kept at the defect, the nine fell by 25% on average (17% in HSE06 at those structures), and two by over 75%. At the same structures, 31 r²SCAN barriers differed in VASP by 0.05 eV (root mean square; 6%). Against the RPA at the same structures, 36 barriers of defects with H were on average 12% lower in r²SCAN, and 7 to 8% in HSE06 and DD-PBE0, while HISS's scattered by 12%. For 24 of bare vacancies, the root mean square difference was 5% in HSE06 and DD-PBE0, 10% in r²SCAN and 14% in HISS. ", "lab_check": "We found no measurement of single hops in a film, or of H⁻'s, so only H⁺'s long-range diffusion was tested. For H⁺ in crystalline In₂O₃, HSE06's diffusivity at 450 °C was 6 times the measured one, within our bar of 30 times, but its activation energy was 44% (0.21 eV) too high, which misses our bar of 25%. In amorphous InGaZnO₄, HSE06's diffusivity (a geometric mean of eight cells) was off from four measured ones by a factor of 12 (from the logarithms' root mean square), within the bar of 30, being about 12 times too low at 100 °C and 19 times too high at 400. Its activation energy was 54% (0.44 eV) over the slope through those four, which misses the bar of 25%, and the other methods' were 46 to 68% over. The search was widened after the first comparison, in which HSE06 had a factor of 14 and 61%. The four are from one study, by way of a later paper's figure, of films rich in H whose ratio we took to be 1:1:1, and don't lie on one line: deuterium's slope up to 200 °C is 0.89 eV, and H's from 300 °C is 1.29. In crystalline ZnO, where we set no bar as measured slopes disagree, HSE06's diffusivity at 300 °C was about 85 times two measured ones, which traps may lower. Models of films' anneals and transistors' drift that were built on like calculations have missed their tests against measurements.", "cell": {"atoms": "In12 Ga36 Zn24 O96", "side_Å": 12.84, "film's_density_g/cm³": 5.48}, "site": "cell 8, site 94, an O that was chosen at random, apart from its cell's others", "charges": [{"charge": "+1", "start": {"hydrogen_is": "a hydroxyl", "hydrogen": [{"nearest_O_Å": 0.997, "next_O_Å": 1.67, "between_those_O_Å": 2.65, "nearest_O's_metals": "Ga at 1.91 Å (4 O), Ga at 1.94 Å (5 O)", "Bader_charge_e": 0.63}]}, "search": "18 relaxations at neighbouring places, 22 NEBs and 26 saddles", "hops": [{"hop": "the proton moves to another O", "saddles_on_the_way": 1, "H_moves_Å": [4.48], "film's_change": {"furthest_move": "Zn by 0.65 Å", "move_over_0.5_Å": "1 Zn", "bonds_broken": "2 Zn–O", "bonds_made": "1 Zn–O"}, "saddle": {"its_unstable_mode_moves_most": "H", "hydrogen": [{"nearest_O_Å": 1.204, "next_O_Å": 1.22, "between_those_O_Å": 2.43, "nearest_O's_metals": "Zn at 1.95 Å (5 O), In at 2.08 Å (5 O), Zn at 2.13 Å (5 O)", "Bader_charge_e": 0.59}], "atoms_within_3.5_Å_of_the_moving_H_xyz": "H 0.00 0.00 0.00; O 0.04 -0.15 -1.19; O -0.06 0.18 1.21; Ga 1.79 0.08 1.17; In -2.01 -0.29 -0.89; Zn 0.91 1.58 -1.42; Zn 0.82 -2.13 -1.07; Ga -0.83 1.84 1.53; O -0.58 2.46 -0.41; O 2.00 -1.57 0.45; O -1.28 -2.32 -0.37; O 2.23 1.59 0.22; O -2.54 1.39 0.61", "imaginary_wavenumber_cm⁻¹": 620}, "end": {"hydrogen_is": "a hydroxyl", "hydrogen": [{"nearest_O_Å": 1.011, "next_O_Å": 1.59, "between_those_O_Å": 2.59, "nearest_O's_metals": "Zn at 1.98 Å (5 O), In at 2.20 Å (6 O), In at 2.26 Å (6 O)", "Bader_charge_e": 0.62}]}, "end_over_the_start_eV": {"r²SCAN": -0.49, "HSE06": -0.52, "DD-PBE0": -0.56, "HISS": -0.66, "HSE06, relaxed": -0.52}, "barrier_eV": {"r²SCAN": 0.82, "HSE06": 0.78, "DD-PBE0": 0.78, "HISS": 0.77, "HSE06, relaxed": 0.78}, "barrier's_range_across_methods": {"eV": 0.05, "percent_of_their_mean": 6}, "zero-point_change_eV": -0.08, "rates": {"100 °C": {"prefactor_THz": 63.0, "log10_of_the_rate_per_second": {"r²SCAN": 2.7, "HSE06": 3.3, "DD-PBE0": 3.3, "HISS": 3.3, "HSE06, relaxed": 3.3}, "range_in_decades": 0.7, "H's_rate_over_D's": 3.3}, "250 °C": {"prefactor_THz": 27.0, "log10_of_the_rate_per_second": {"r²SCAN": 5.5, "HSE06": 5.9, "DD-PBE0": 6.0, "HISS": 6.0, "HSE06, relaxed": 5.9}, "range_in_decades": 0.5, "H's_rate_over_D's": 2.4}, "400 °C": {"prefactor_THz": 18.0, "log10_of_the_rate_per_second": {"r²SCAN": 7.1, "HSE06": 7.4, "DD-PBE0": 7.4, "HISS": 7.4, "HSE06, relaxed": 7.4}, "range_in_decades": 0.4, "H's_rate_over_D's": 2.0}}}, {"hop": "the proton moves to another O", "saddles_on_the_way": 2, "H_moves_Å": [3.03], "film's_change": {"furthest_move": "O by 0.54 Å", "move_over_0.5_Å": "1 O", "bonds_broken": "1 Ga–O and 2 Zn–O"}, "saddle": {"its_unstable_mode_moves_most": "H", "hydrogen": [{"nearest_O_Å": 1.175, "next_O_Å": 1.24, "between_those_O_Å": 2.41, "nearest_O's_metals": "Ga at 2.00 Å (5 O), Zn at 2.09 Å (5 O), In at 2.14 Å (6 O)", "Bader_charge_e": 0.59}], "atoms_within_3.5_Å_of_the_moving_H_xyz": "H 0.00 0.00 0.00; O -0.20 0.86 -0.78; O -0.01 -0.91 0.84; Ga -0.97 0.77 1.72; Zn 1.44 -0.04 -1.72; O -2.26 -0.06 0.48; In -1.41 -1.71 -0.85; Ga 1.79 -1.34 0.95; O 0.63 1.74 1.71; O 2.55 0.06 -0.01; O 0.40 -1.65 -1.98; Ga -2.08 1.51 -0.64; In 0.77 2.72 -0.39; O -2.07 2.33 1.09", "imaginary_wavenumber_cm⁻¹": 542}, "end": {"hydrogen_is": "a hydroxyl", "hydrogen": [{"nearest_O_Å": 0.983, "next_O_Å": 1.7, "between_those_O_Å": 2.65, "nearest_O's_metals": "In at 2.16 Å (6 O), Ga at 2.16 Å (5 O), Zn at 2.18 Å (5 O)", "Bader_charge_e": 0.57}]}, "end_over_the_start_eV": {"r²SCAN": 0.57, "HSE06": 0.51, "DD-PBE0": 0.47, "HISS": 0.37, "HSE06, relaxed": 0.52}, "barrier_eV": {"r²SCAN": 0.86, "HSE06": 0.84, "DD-PBE0": 0.85, "HISS": 0.86, "HSE06, relaxed": 0.85}, "barrier's_range_across_methods": {"eV": 0.02, "percent_of_their_mean": 2}, "zero-point_change_eV": -0.1, "other_saddles_that_slow_it": [{"over_r²SCAN's_highest_eV": {"r²SCAN": -0.05, "HSE06": -0.04, "DD-PBE0": -0.05, "HISS": -0.1}, "imaginary_wavenumber_cm⁻¹": 120, "zero-point_change_eV": -0.03, "prefactor_THz": {"100 °C": 26.0, "250 °C": 26.0, "400 °C": 27.0}}], "rates": {"100 °C": {"prefactor_THz": 91.0, "log10_of_the_rate_per_second": {"r²SCAN": 2.1, "HSE06": 2.3, "DD-PBE0": 2.3, "HISS": 2.3, "HSE06, relaxed": 2.2}, "range_in_decades": 0.2, "H's_rate_over_D's": 2.0}, "250 °C": {"prefactor_THz": 41.0, "log10_of_the_rate_per_second": {"r²SCAN": 5.1, "HSE06": 5.3, "DD-PBE0": 5.3, "HISS": 5.3, "HSE06, relaxed": 5.2}, "range_in_decades": 0.2, "H's_rate_over_D's": 1.7}, "400 °C": {"prefactor_THz": 27.0, "log10_of_the_rate_per_second": {"r²SCAN": 6.8, "HSE06": 6.9, "DD-PBE0": 7.0, "HISS": 6.9, "HSE06, relaxed": 6.9}, "range_in_decades": 0.1, "H's_rate_over_D's": 1.6}}, "notes": ["Its rates, and H's over D's (in r²SCAN), count the other saddle given too, while the barrier and the prefactor beside them are those of r²SCAN's highest alone. A height over it is from single points at both saddles, as the search left them, with spin tested only at a narrow gap. Relaxed HSE06 takes HSE06's."]}, {"hop": "the proton moves to another O", "saddles_on_the_way": 1, "H_moves_Å": [2.14], "film's_change": {"furthest_move": "O by 0.77 Å", "move_over_0.5_Å": "2 O", "bonds_broken": "1 Zn–O"}, "saddle": {"its_unstable_mode_moves_most": "H", "hydrogen": [{"nearest_O_Å": 1.212, "next_O_Å": 1.26, "between_those_O_Å": 2.35, "nearest_O's_metals": "Ga at 1.88 Å (4 O), Ga at 1.94 Å (5 O), In at 2.40 Å (5 O)", "Bader_charge_e": 0.59}], "atoms_within_3.5_Å_of_the_moving_H_xyz": "H 0.00 0.00 0.00; O -0.55 0.78 0.75; O 0.27 -0.23 -1.20; Ga -0.41 1.58 -1.01; Ga -1.83 -0.51 1.23; O -0.97 -2.08 0.76; Ga 2.11 -0.32 -1.38; O 2.86 0.26 0.23; O -2.09 1.14 -1.77; O 0.80 2.86 -0.55; In 2.41 -1.04 1.80; O -1.40 -0.31 2.97; In -0.19 1.38 3.05; Zn -1.21 -3.09 -0.89; O 1.67 0.57 2.95; In -1.26 -0.58 -3.15", "imaginary_wavenumber_cm⁻¹": 1131}, "end": {"hydrogen_is": "a hydroxyl", "hydrogen": [{"nearest_O_Å": 0.998, "next_O_Å": 1.81, "between_those_O_Å": 2.79, "nearest_O's_metals": "Ga at 1.91 Å (4 O), Ga at 1.97 Å (5 O), In at 2.45 Å (5 O)", "Bader_charge_e": 0.62}]}, "end_over_the_start_eV": {"r²SCAN": 0.24, "HSE06": 0.2, "DD-PBE0": 0.17, "HISS": 0.11, "HSE06, relaxed": 0.2}, "barrier_eV": {"r²SCAN": 1.09, "HSE06": 1.1, "DD-PBE0": 1.1, "HISS": 1.13, "HSE06, relaxed": 1.1}, "barrier's_range_across_methods": {"eV": 0.04, "percent_of_their_mean": 4}, "zero-point_change_eV": -0.11, "rates": {"100 °C": {"prefactor_THz": 570.0, "log10_of_the_rate_per_second": {"r²SCAN": 0.0, "HSE06": -0.1, "DD-PBE0": -0.1, "HISS": -0.5, "HSE06, relaxed": -0.1}, "range_in_decades": 0.5, "H's_rate_over_D's": 5.2}, "250 °C": {"prefactor_THz": 160.0, "log10_of_the_rate_per_second": {"r²SCAN": 3.7, "HSE06": 3.6, "DD-PBE0": 3.6, "HISS": 3.3, "HSE06, relaxed": 3.6}, "range_in_decades": 0.4, "H's_rate_over_D's": 2.9}, "400 °C": {"prefactor_THz": 86.0, "log10_of_the_rate_per_second": {"r²SCAN": 5.8, "HSE06": 5.7, "DD-PBE0": 5.7, "HISS": 5.5, "HSE06, relaxed": 5.7}, "range_in_decades": 0.3, "H's_rate_over_D's": 2.3}}}]}, {"charge": "−1", "start": {"hydrogen_is": "H on metal", "hydrogen": [{"nearest_O_Å": 2.369, "its_metals": "Ga at 1.56 Å (3 O), Zn at 1.78 Å (4 O)", "Bader_charge_e": -0.4}]}, "search": "22 relaxations at neighbouring places, 14 NEBs and 25 saddles", "ionising": "It can give electrons to the conduction band, as it becomes a hydroxyl. In r²SCAN the lowest such way found has its top 2.40 eV over the start. That is only an upper bound, and has no rate, since the band lies well over its true edge at this k-point.", "hops": [{"hop": "H moves among the metals", "saddles_on_the_way": 1, "H_moves_Å": [2.87], "film's_change": {"furthest_move": "O by 1.41 Å", "move_over_0.5_Å": "2 O and 2 Zn", "bonds_broken": "2 In–O and 4 Zn–O", "bonds_made": "1 Ga–O and 2 Zn–O"}, "saddle": {"its_unstable_mode_moves_most": "H", "hydrogen": [{"nearest_O_Å": 2.402, "its_metals": "Ga at 1.61 Å (4 O)", "Bader_charge_e": -0.43}], "atoms_within_3.5_Å_of_the_moving_H_xyz": "H 0.00 0.00 0.00; Ga 0.95 1.29 -0.08; Zn -2.12 0.76 -0.58; O -0.71 2.20 -0.66; O 2.48 -0.01 -0.59; O -2.38 -1.08 -0.10; O -0.28 -1.35 -2.23; O 1.73 1.29 1.62; O 0.99 -1.15 2.25; Ga 2.42 -0.79 1.11; Zn 1.71 -1.03 -2.11; Ga -1.35 -2.34 -1.10; O -0.12 -3.04 0.10; Zn 0.62 0.66 3.02; Ga -0.06 -2.63 1.86; O 1.83 2.96 -0.33", "imaginary_wavenumber_cm⁻¹": 75}, "end": {"hydrogen_is": "H on metal", "hydrogen": [{"nearest_O_Å": 2.41, "its_metals": "Zn at 1.65 Å (3 O), Ga at 1.92 Å (4 O), Zn at 2.24 Å (4 O)", "Bader_charge_e": -0.48}]}, "end_over_the_start_eV": {"r²SCAN": 0.13, "HSE06": 0.1, "DD-PBE0": 0.09, "HISS": 0.04, "HSE06, relaxed": 0.1}, "barrier_eV": {"r²SCAN": 0.52, "HSE06": 0.5, "DD-PBE0": 0.51, "HISS": 0.52, "HSE06, relaxed": 0.51}, "barrier's_range_across_methods": {"eV": 0.02, "percent_of_their_mean": 4}, "zero-point_change_eV": -0.01, "rates": {"100 °C": {"prefactor_THz": 9.3, "log10_of_the_rate_per_second": {"r²SCAN": 5.9, "HSE06": 6.2, "DD-PBE0": 6.1, "HISS": 5.9, "HSE06, relaxed": 6.0}, "range_in_decades": 0.2, "H's_rate_over_D's": 1.1}, "250 °C": {"prefactor_THz": 8.6, "log10_of_the_rate_per_second": {"r²SCAN": 7.9, "HSE06": 8.1, "DD-PBE0": 8.0, "HISS": 7.9, "HSE06, relaxed": 8.0}, "range_in_decades": 0.2, "H's_rate_over_D's": 1.1}, "400 °C": {"prefactor_THz": 8.1, "log10_of_the_rate_per_second": {"r²SCAN": 9.0, "HSE06": 9.1, "DD-PBE0": 9.1, "HISS": 9.0, "HSE06, relaxed": 9.1}, "range_in_decades": 0.1, "H's_rate_over_D's": 1.1}}}, {"hop": "from H on metal to a hydroxyl", "saddles_on_the_way": 1, "H_moves_Å": [2.18], "film's_change": {"furthest_move": "O by 0.54 Å", "move_over_0.5_Å": "1 O", "bonds_broken": "2 Zn–O", "bonds_made": "1 Ga–O"}, "saddle": {"its_unstable_mode_moves_most": "H", "hydrogen": [{"nearest_O_Å": 1.378, "next_O_Å": 2.51, "between_those_O_Å": 3.12, "nearest_O's_metals": "Ga at 1.94 Å (5 O), In at 2.15 Å (6 O), In at 2.26 Å (6 O)", "its_metals": "Ga at 1.75 Å (3 O), Zn at 1.81 Å (3 O)", "Bader_charge_e": -0.04}], "atoms_within_3.5_Å_of_the_moving_H_xyz": "H 0.00 0.00 0.00; O 1.20 -0.37 0.57; Ga -1.15 1.23 0.50; Zn -0.78 -1.10 -1.22; Ga 0.43 -0.82 2.29; O 0.73 1.62 -1.78; O -0.45 1.06 2.27; O 0.23 -2.76 -0.90; O -0.42 2.96 0.48; In 2.09 -2.43 0.41; In 2.85 0.74 1.39; O -0.17 -0.88 -3.19; O -2.71 -1.42 -1.30; O 0.66 -2.66 1.91; Ga 2.55 1.42 -1.76; O -2.91 1.79 0.25", "imaginary_wavenumber_cm⁻¹": 1154}, "end": {"hydrogen_is": "a hydroxyl", "hydrogen": [{"nearest_O_Å": 0.979, "next_O_Å": 1.97, "between_those_O_Å": 2.9, "nearest_O's_metals": "Ga at 2.06 Å (5 O), In at 2.16 Å (6 O), In at 2.36 Å (6 O)", "Bader_charge_e": 0.6}], "trapped_electrons": {"of_the_highest_filled_level": "Ga with 3 O has 26% (and gains 0.80 e), Zn with 3 O has 18% (and gains 0.36 e)", "closest_of_those_metals": "Ga–Zn at 2.61 Å, against 3.36 in the perfect film"}}, "end_over_the_start_eV": {"r²SCAN": 0.29, "HSE06": 0.26, "DD-PBE0": 0.31, "HISS": 0.46, "HSE06, relaxed": 0.26}, "barrier_eV": {"r²SCAN": 0.92, "HSE06": 0.96, "DD-PBE0": 1.01, "HISS": 1.15, "HSE06, relaxed": 0.97}, "barrier's_range_across_methods": {"eV": 0.23, "percent_of_their_mean": 23}, "zero-point_change_eV": -0.09, "rates": {"100 °C": {"prefactor_THz": 140.0, "log10_of_the_rate_per_second": {"r²SCAN": 1.7, "HSE06": 1.2, "DD-PBE0": 0.5, "HISS": -1.4, "HSE06, relaxed": 1.1}, "range_in_decades": 3.1, "H's_rate_over_D's": 3.5}, "250 °C": {"prefactor_THz": 44.0, "log10_of_the_rate_per_second": {"r²SCAN": 4.7, "HSE06": 4.4, "DD-PBE0": 3.9, "HISS": 2.6, "HSE06, relaxed": 4.3}, "range_in_decades": 2.2, "H's_rate_over_D's": 2.2}, "400 °C": {"prefactor_THz": 28.0, "log10_of_the_rate_per_second": {"r²SCAN": 6.5, "HSE06": 6.3, "DD-PBE0": 5.9, "HISS": 4.8, "HSE06, relaxed": 6.2}, "range_in_decades": 1.7, "H's_rate_over_D's": 1.9}}}]}], "note_on_the_runs": "A run of rough relaxations has up to four, with the time of all and the steps of the longest.", "run_times": ["rough r²SCAN relaxations of a search, in our DFT code, 11 runs (169 atoms): 136 to 451 s each on 8 vCPUs (AMD EPYC).", "rough r²SCAN bands, with their saddles and descents, in our DFT code, 36 runs (169 atoms): 138 to 2,502 s each on 8 vCPUs (AMD EPYC, Intel Xeon).", "r²SCAN saddle search and single point, in our DFT code, 6 runs (169 atoms): 280 to 810 s each on 8 vCPUs (AMD EPYC, Intel Xeon).", "single points in HSE06, DD-PBE0, HISS, with the search for lower states, in our DFT code, 10 runs (169 atoms): 37 to 82 s each on one H200.", "HSE06 saddle search and single point, in our DFT code, 5 runs (169 atoms): 26 to 32 s each on one H200.", "r²SCAN relaxation and single point, in our DFT code, 5 runs (169 atoms): 223 to 326 s each on 8 vCPUs (AMD EPYC, Intel Xeon).", "HSE06 relaxation and single point, in our DFT code, 5 runs (169 atoms): 23 to 29 s each on one H200.", "the whole cell's rough r²SCAN force constants, by finite differences, in our DFT code, 7 runs (169 atoms): 160 to 223 s each on one H200.", "the whole cell's rough r²SCAN force constants, by finite differences, in our DFT code (169 atoms): 217 s on one H100.", "single points in r²SCAN, HSE06, DD-PBE0, HISS, with the search for lower states, in our DFT code, 2 runs (169 atoms): 57 to 60 s each on one H100."]}